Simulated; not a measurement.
{"formula": "Tm3Mg2Al2", "space_group": "Cmmm", "property": "plasma frequency and Fermi velocity", "method": {"name": "r²SCAN", "program": "Our DFT code and BoltzTraP2 26.3.1", "known_error": "In our tests on 28 metals, its plasma frequencies missed the measured ones by 13% in the median and were mostly too high, most of all in the magnets Fe and FeSn, at 1.7 and 2.6 times the measured."}, "notes": ["BoltzTraP2 interpolated the bands from 527 irreducible k-points. The sums over the Fermi surface are at 300 K, without spin–orbit coupling. The plasma frequency is Drude's, unscreened. All electrons are taken to have one mean free path λ, which isn't calculated. Correlations that make electrons heavier are left out.", "The remaining notes are on the crystal's structure and ground state.", "Tm is calculated as trivalent, with its 4f electrons held in the core, so their moment and levels are left out. Its PAW file is pslibrary's, regenerated with an added f projector that was set by agreement with VASP."], "structure": {"cell": {"a": 4.384, "b": 21.778, "c": 3.496}, "sites": [["Tm", "2a", 0, 0, 0], ["Tm", "4i", 0, 0.1634, 0], ["Mg", "4j", 0, 0.4187, 0.5], ["Al", "4j", 0, 0.2825, 0.5]], "relaxed_in": "r²SCAN", "starting_structure": "a calculated one from the Alexandria database"}, "values": {"plasma_frequency_eV": 3.4, "rms_fermi_velocity_1e5_m_per_s": 3.89, "resistivity_times_mean_free_path_1e-16_ohm_m2": 18.8, "lowest_plasma_frequency_eV": 2.61, "highest_plasma_frequency_eV": 4.1, "resistivity_times_mean_free_path_along_best_axis_1e-16_ohm_m2": 14.0, "resistivity_times_mean_free_path_along_worst_axis_1e-16_ohm_m2": 31.1}, "ground_state": {"method": "r²SCAN", "program": "our DFT code", "energy_above_hull_meV_per_atom": 34, "magnetic_order_without_4f_moments": "none"}, "notes_on_the_results": {"notes": ["The plasma frequency is 4.10 eV along c, 3.32 along a and 2.61 along b, with a root mean square of 3.40.", "The resistivity times λ is 14.0 × 10⁻¹⁶ Ω m² along c, 17.8 along a and 31.1 along b, with a harmonic mean of 18.8."]}, "run_times": {"this_property": ["Our DFT code, r²SCAN single point with band energies (7 atoms, 297 k-points, bands at 102 k-points): 9 s on 4 vCPUs (AMD EPYC).", "Our DFT code, r²SCAN single point with band energies, 4 runs (7 atoms, 297 k-points): from 5 s (bands at 224 k-points) to 8 s (bands at 527 k-points) on 16 vCPUs (AMD EPYC), summing to 25 s.", "BoltzTraP2, band interpolation and Boltzmann transport, 3 runs (7 atoms, 6 bands): from 5 s (102 irreducible k-points) to 7 s (527 irreducible k-points) on 4 vCPUs (AMD EPYC), summing to 17 s.", "Together these used 8.4 vCPU-minutes."]}}